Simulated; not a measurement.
{"formula": "Ba10NiTi8NbO30", "space_group": "I4/mmm", "property": "band gap", "method": {"name": "HSE06, without phonons or spin–orbit coupling", "program": "dft", "known_error": "In our tests HSE06 left no gap in two magnets that are measured to have one of about 1 eV or more."}, "notes": ["The calculation keeps the crystal's symmetry, so it could miss a gap that needs orbitals or charges to order, or atoms to pair.", "The remaining notes are on the crystal's structure and ground state.", "r²SCAN+U can choose the wrong magnetic order, or give one to a crystal that really has none."], "caution": "The crystal's structure or ground state is in some doubt; see the notes after the results.", "values": {"band_gap_eV": 0.0, "sizes_of_the_largest_moments_within_atomic_spheres_μB": {"Ni": 1.24}}, "structure": {"cell": {"a": 5.64, "c": 40.75}, "sites": [["Ba", "4d", 0, 0.5, 0.25], ["Ba", "8g", 0, 0.5, 0.0503], ["Ba", "8g", 0, 0.5, 0.1502], ["Ni", "2a", 0, 0, 0], ["Ti", "4e", 0, 0, 0.0977], ["Ti", "4e", 0, 0, 0.1976], ["Ti", "4e", 0, 0, 0.2975], ["Ti", "4e", 0, 0, 0.3973], ["Nb", "2b", 0, 0, 0.5], ["O", "4e", 0, 0, 0.0529], ["O", "4e", 0, 0, 0.1522], ["O", "4e", 0, 0, 0.2517], ["O", "4e", 0, 0, 0.3512], ["O", "4e", 0, 0, 0.4506], ["O", "8h", 0.2506, 0.2506, 0], ["O", "16m", 0.2503, 0.2503, 0.1006], ["O", "16m", 0.25, 0.25, 0.2002]], "relaxed_in": "r²SCAN+U (U = 2.4 eV on Ni and 1.4 eV on Ti)", "starting_structure": "a calculated one from the Materials Project"}, "ground_state": {"method": "r²SCAN+U", "program": "dft", "energy_above_hull_meV_per_atom": 15, "band_gap_eV": 0.0, "magnetic_order": "ferromagnetic", "kind_of_order_is_decided_in_this_method": false}, "notes_on_the_results": {"notes": ["It isn't counted as a half-metal in HSE06: the minority spin has a gap of 2.56 eV, but the Fermi level lies at or beyond its lower edge.", "The remaining notes are on the crystal's structure and ground state.", "The magnetic order is undecided, since the lowest states are too close to rank with confidence.", "The ground state's Fermi level lies about 0.7 eV below a gap of about 1.7 eV, with 1 hole between them for every 50 atoms.", "The crystal comes out as a metal with its U, which suits insulators: a U favours moments, and an order of charges or orbitals that would open a gap can be missed."]}, "run_times": {"this_property": ["HSE06 single point with band energies, 2 runs (50 atoms, 9 k-points, bands at 14 k-points, spin-polarised): 2.0 to 2.2 min each on 32 vCPUs (AMD EPYC).", "PBEsol+U single point, 2 runs (50 atoms, 9 k-points, spin-polarised): 42 to 49 s each on 4 vCPUs (AMD EPYC).", "PBEsol+U search for the lowest filling of the orbitals (50 atoms, 9 k-points, spin-polarised, light settings): 2.1 min on 4 vCPUs (AMD EPYC).", "Together these used 2.5 vCPU-hours."]}}